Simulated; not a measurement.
{"material": "amorphous TeO₂", "defect": "As in place of Te", "method": "These results are calculated by density functional theory, in the hybrid HSE06 unless a key names another functional. The film is modelled by 6 periodic cells, with no surface, which were chosen from 8 for a low energy and a wide gap. First the learned potential PET-MAD-S 1.6 quenched them from the melt at about 50 K/ps, with springs to keep hot anions from pairing. r²SCAN then aged each by keeping whichever of over 100 local disturbances lowered it, and r²SCAN+rVV10 relaxed it to zero stress. Plain r²SCAN then relaxed its atoms once more. Each site is a random Te atom of a cell. The film only relaxes about the defect, and isn't melted or annealed with it, so an impurity that was there during growth may be bonded otherwise. Our plane-wave PAW DFT code relaxed each charge at fixed volume and spin, first in r²SCAN (500 eV) from distorted starts and from the neighbouring charges' structures, and then in HSE06 (450 eV) from the best of those, at Γ. Spin–orbit coupling and zero-point motion are left out. Charged cells have Kumagai and Oba's correction, and vertical levels that of Gake et al., both in our own code, with the film's dielectric constants from perturbation theory in r²SCAN, at Γ in one to three of its cells.", "known_error": "In our tests, mostly on vacancies, H and main-group guests in oxides and nitrides, a site's thermodynamic level in HSE06 moved by 0.05 eV in VASP at the same structures (root mean square), by 0.2 in a cell four times as large, and by 0.2 with 60% more starts, which moved a mean of six sites by 0.1. Most hardly moved, and a few by 1 eV or more. Those starts moved HSE06's vertical levels by 0.4 eV, and formation energies in both HSE06 and r²SCAN by 0.2, apart from two sites in Si₃N₄. Where we compared them, HSE06's gaps of such cells lay from about 1.5 eV under measured ones (SiO₂ and AlN) to about 1 over (Nb₂O₅), so whether a level near an edge is in a real film's gap isn't settled.", "check_against_measurements": "In HSE06, eleven vertical levels in amorphous oxides were 0.9 eV from measured absorption, photoemission and detrapping energies (root mean square), which misses our bar of 0.6, though an absorption also has the attraction that these leave out. The error in a change was 1.2 eV, against 2.1 for predicting none. HSE06's thermodynamic levels in two silicate glasses failed against redox potentials in melts: under 80% of pairs were in order, and changes were worse than predicting none. A melt compensates each charge and these cells don't, and the errors follow the defect's charge, by about 1 eV for each unit.", "definitions": "A level is the Fermi level at which two relaxed charges are equal in energy, whatever barrier lies between them. A vertical level keeps the atoms of its first charge, and has no attraction between electron and hole. Each method's edges are its own highest filled and lowest empty levels of the same cell with nothing added. They can be tail states, and they and the film's own traps can lie on the miscoordinated atoms that a fast quench leaves. U is the level at which a charge gains an electron less that at which it loses one. It is given only at sites where every carrier is on or beside the defect, and the spin on the As changes in both steps with no bond between anions made or broken, so its mean needn't be the difference of the mean levels. A carrier counts as spread if under about half of it lies in a sphere of 15 atoms' volume. So small a cell can't hold a shallow, hydrogen-like state. A state with no unpaired electron is spin-restricted. Each method has its own state of each charge, which is the lowest that it found, except that one with a spread carrier has to be 0.7 eV lower to count, and one with a carrier trapped elsewhere 0.5 eV. Charges that weren't tried can be lower, as the film itself can trap further carriers. A bond is any contact within 0.45 Å of the covalent radii's sum that no third atom bridges at over 80°. Formation energies have the Fermi level at the method's own valence edge, and exchange atoms with black As and trigonal Te. They leave out what the glass itself gained, where undoing the defect shows a gain. If the As held all the change, its formal valence would be the charge plus 4. An atom's spin or share is that in its Voronoi cell.", "charges_tried": ["+1", "0", "−1"], "site": "6 of 6", "place_angstrom": [4.98, 8.68, 9.41], "bonds_of_the_Te_that_was_there_in_r2scan": "O at 1.88, O at 2.00, O at 2.07, O at 2.26, O at 2.26 Å", "the_host_cells_atoms_by_number_of_bonds_in_r2scan": {"O": {"1": 6, "2": 59, "3": 3}, "Te": {"3": 7, "4": 23, "5": 4}}, "structure_before_relaxing_made_from_the_r2scan_host": {"lattice_angstrom": [[11.893, 0.335, 0.009], [0.335, 11.0, 0.235], [0.012, 0.231, 12.333]], "positions_angstrom": {"O1": [7.55, 8.55, 1.08], "O2": [6.77, 0.76, 7.57], "O3": [0.49, 6.57, 5.17], "O4": [11.77, 10.83, 11.58], "O5": [7.14, 11.31, 1.65], "O6": [11.79, 1.25, 8.59], "O7": [9.92, 4.62, 5.18], "O8": [5.36, 3.52, 10.26], "O9": [9.12, 1.61, 8.93], "O10": [6.45, 7.18, 3.12], "O11": [2.31, 1.28, 10.06], "O12": [8.0, 2.45, 2.32], "O13": [5.99, 5.73, 5.47], "O14": [1.18, 7.8, 7.3], "O15": [2.62, 2.95, 5.1], "O16": [5.87, 5.89, 0.74], "O17": [2.37, 4.57, 7.22], "O18": [4.67, 8.47, 11.64], "O19": [0.33, 5.23, 8.66], "O20": [9.49, 1.94, 4.45], "O21": [5.15, 10.5, 9.87], "O22": [4.75, 3.03, 7.01], "O23": [12.02, 5.08, 3.08], "O24": [9.6, 10.71, 3.03], "O25": [7.17, 8.66, 9.95], "O26": [8.67, 8.79, 7.75], "O27": [10.53, 3.58, 7.85], "O28": [7.69, 4.19, 4.2], "O29": [2.49, 6.7, 11.8], "O30": [4.27, 6.38, 3.49], "O31": [3.87, 4.59, 1.78], "O32": [3.88, 9.08, 4.12], "O33": [2.95, 2.08, 1.41], "O34": [7.34, 9.42, 3.81], "O35": [8.97, 10.5, 5.77], "O36": [11.97, 7.04, 1.03], "O37": [1.68, 7.37, 3.15], "O38": [3.4, 7.02, 5.8], "O39": [10.39, 8.61, 10.47], "O40": [5.71, 2.93, 1.18], "O41": [11.02, 10.19, 7.47], "O42": [11.5, 9.58, 4.54], "O43": [5.98, 11.1, 5.32], "O44": [7.02, 6.63, 7.92], "O45": [2.05, 9.34, 12.25], "O46": [8.48, 6.97, 4.86], "O47": [4.93, 9.66, 1.68], "O48": [6.75, 1.27, 10.22], "O49": [10.68, 5.1, 12.23], "O50": [0.17, 1.71, 5.9], "O51": [1.97, 10.31, 7.0], "O52": [6.76, 5.85, 10.38], "O53": [2.38, 4.11, 10.01], "O54": [2.14, 0.41, 4.41], "O55": [8.4, 6.03, 1.86], "O56": [5.5, 9.28, 7.5], "O57": [9.94, 6.26, 7.27], "O58": [1.45, 4.14, 0.64], "O59": [4.45, 5.66, 8.64], "O60": [4.56, 1.49, 11.74], "O61": [11.83, 10.4, 1.81], "O62": [11.96, 3.03, 10.88], "O63": [12.06, 2.37, 2.12], "O64": [8.02, 4.12, -0.04], "O65": [9.77, 2.14, 0.13], "O66": [2.4, 10.34, 2.27], "O67": [8.94, 10.88, 11.44], "O68": [3.01, 8.86, 9.11], "Te69": [5.48, 11.16, 7.09], "Te70": [7.69, 6.2, 12.4], "Te71": [3.32, 7.79, 0.53], "Te72": [5.19, 7.44, 4.88], "Te73": [11.39, 11.17, 3.56], "Te74": [8.03, 11.14, 4.19], "Te75": [7.47, 2.13, 0.58], "Te76": [11.85, 6.94, 3.16], "Te77": [4.01, 3.16, 0.29], "Te78": [0.59, 5.75, 12.0], "Te79": [1.16, 2.48, 9.3], "Te80": [8.04, 5.36, 5.77], "Te81": [1.28, 10.76, 0.58], "Te82": [9.39, 3.54, 3.5], "Te83": [11.35, 5.13, 6.92], "Te84": [6.1, 4.81, 8.95], "Te85": [4.83, 1.62, 9.88], "Te86": [1.46, 3.27, 2.43], "Te87": [3.81, 4.18, 5.95], "Te88": [10.31, 9.65, 11.97], "Te89": [1.27, 9.33, 8.45], "Te90": [10.04, 9.01, 6.4], "Te91": [10.11, 3.62, 11.16], "Te92": [8.23, 7.83, 2.92], "Te93": [1.81, 8.01, 5.26], "Te94": [2.32, 5.6, 8.85], "Te95": [10.45, 1.68, 7.33], "Te96": [3.95, 10.72, 3.24], "Te97": [8.3, 7.42, 9.07], "Te98": [8.28, 11.15, 9.47], "Te99": [6.38, 9.96, 0.51], "Te100": [1.98, 1.24, 6.09], "Te101": [5.51, 5.2, 2.56], "As102": [4.98, 8.68, 9.41]}}, "gap_in_hse06_ev": 3.91, "gap_in_r2scan_ev": 3.09, "levels": [{"charges": "+1/0", "above_valence_edge_in_hse06_ev": 2.5, "below_conduction_edge_in_hse06_ev": 1.41, "above_valence_edge_in_r2scan_ev": 1.91}, {"charges": "0/−1", "above_valence_edge_in_hse06_ev": 1.0, "below_conduction_edge_in_hse06_ev": 2.91, "above_valence_edge_in_r2scan_ev": 0.49}, {"charges": "+1/−1", "above_valence_edge_in_hse06_ev": 1.75, "below_conduction_edge_in_hse06_ev": 2.16, "above_valence_edge_in_r2scan_ev": 1.2}], "vertical_levels": [{"from_charge": "0", "to_charge": "+1", "above_valence_edge_in_hse06_ev": 0.51, "below_conduction_edge_in_hse06_ev": 3.4}, {"from_charge": "0", "to_charge": "−1", "above_valence_edge_in_hse06_ev": 2.75, "below_conduction_edge_in_hse06_ev": 1.16}], "u_by_charge_in_hse06_ev": {"0": -1.5}, "states_in_hse06": [{"charge": "+1", "unpaired_electrons": 0, "lowest_of_the_charges_tried_at_fermi_levels": "below 1.75 eV", "formation_energy_in_r2scan_ev": -1.17, "correction_included_in_hse06_ev": -0.03, "bonds_of_the_added_As": "O at 1.62, O at 1.70, O at 1.72, O at 1.75 Å", "other_minima": [{"uncorrected_energy_over_this_in_hse06_ev": 0.21, "unpaired_electrons": 0}], "unpaired_electrons_tried_in_either_method": [0], "starts": {"HSE06": 2, "r²SCAN": 12}, "largest_force_ev_per_angstrom": 0.042, "relaxed_positions_of_atoms_that_moved_over_0.15_angstrom": {"O2": [6.74, 1.39, 7.55], "O4": [11.88, 11.05, 11.45], "O9": [9.04, 1.78, 8.98], "O11": [2.42, 1.5, 10.12], "O13": [5.88, 5.68, 5.29], "O14": [0.94, 7.76, 7.42], "O15": [2.54, 2.81, 5.23], "O16": [6.02, 5.79, 0.72], "O18": [4.8, 8.5, 12.15], "O21": [4.7, 10.5, 10.12], "O22": [4.83, 3.21, 6.79], "O25": [6.45, 8.57, 9.63], "O26": [8.32, 8.78, 7.56], "O27": [10.44, 3.76, 7.9], "O30": [4.27, 6.46, 3.3], "O32": [3.74, 9.14, 4.23], "O34": [7.42, 9.47, 3.93], "O38": [3.31, 6.92, 5.64], "O39": [11.26, 8.66, 10.13], "O41": [10.77, 9.93, 7.74], "O42": [11.61, 9.41, 4.3], "O43": [5.99, 11.64, 5.26], "O44": [6.86, 6.55, 7.65], "O45": [2.11, 9.48, 12.21], "O47": [4.96, 9.77, 1.96], "O48": [6.65, 0.98, 10.25], "O50": [0.06, 1.93, 5.98], "O51": [1.29, 10.3, 6.81], "O52": [6.91, 5.82, 10.11], "O54": [1.89, 0.4, 4.42], "O56": [5.6, 9.98, 7.54], "O57": [9.91, 6.45, 7.42], "O61": [11.82, 10.47, 1.65], "O62": [12.04, 3.18, 10.91], "O64": [8.17, 4.15, -0.08], "O67": [9.13, 10.5, 10.88], "O68": [3.65, 8.39, 8.72], "Te69": [5.46, 11.93, 6.96], "Te70": [7.85, 6.2, 12.47], "Te71": [3.21, 7.88, 0.71], "Te73": [11.48, 11.05, 3.47], "Te74": [8.18, 11.24, 4.18], "Te75": [7.41, 1.96, 0.61], "Te79": [1.23, 2.68, 9.37], "Te83": [11.33, 5.32, 7.07], "Te84": [6.05, 4.63, 8.9], "Te85": [4.73, 1.51, 9.93], "Te87": [3.64, 4.2, 5.79], "Te88": [10.64, 9.62, 11.57], "Te89": [0.71, 9.32, 8.38], "Te90": [9.79, 8.89, 6.43], "Te94": [2.45, 5.73, 8.82], "Te95": [10.42, 1.92, 7.36], "Te96": [3.82, 10.77, 3.34], "Te97": [7.83, 7.38, 8.94], "Te98": [8.23, 11.31, 9.23], "Te99": [6.16, 9.8, 0.53], "Te100": [1.73, 1.07, 6.14], "As102": [4.98, 9.27, 8.98]}}, {"charge": "0", "unpaired_electrons": 1, "carriers": "on or beside the defect", "formation_energy_in_r2scan_ev": 0.74, "bonds_of_the_added_As": "O at 1.72, O at 1.84, O at 1.90, O at 2.02, O at 2.11 Å", "atoms_with_most_spin": [{"atom": "As102", "spin": 0.35}, {"atom": "O25", "spin": 0.18, "from_the_added_atom_angstrom": 2.0, "bonds": "Te at 1.90, As at 2.02 Å"}, {"atom": "O68", "spin": 0.1, "from_the_added_atom_angstrom": 1.8, "bonds": "As at 1.84, Te at 1.92 Å"}], "unpaired_electrons_tried_in_either_method": [1], "starts": {"HSE06": 1, "r²SCAN": 19}, "largest_force_ev_per_angstrom": 0.025, "relaxed_positions_of_atoms_that_moved_over_0.15_angstrom": {"O15": [2.44, 2.99, 5.12], "O18": [4.67, 8.44, 11.48], "O25": [6.9, 8.63, 9.86], "O39": [10.42, 8.43, 10.72], "O44": [6.94, 6.62, 7.79], "O52": [6.87, 5.82, 10.23], "O56": [5.41, 9.3, 7.64], "O68": [3.13, 8.77, 9.18], "Te89": [1.42, 9.29, 8.46], "Te97": [8.08, 7.4, 9.03], "As102": [4.95, 8.93, 9.44]}}, {"charge": "−1", "unpaired_electrons": 0, "carriers": "on or beside the defect", "lowest_of_the_charges_tried_at_fermi_levels": "above 1.75 eV", "formation_energy_in_r2scan_ev": 1.23, "correction_included_in_hse06_ev": 0.14, "bonds_of_the_added_As": "O at 1.75, O at 1.81, O at 1.82 Å", "unpaired_electrons_tried_in_either_method": [0, 2], "starts": {"HSE06": 1, "r²SCAN": 17}, "largest_force_ev_per_angstrom": 0.024, "relaxed_positions_of_atoms_that_moved_over_0.15_angstrom": {"O2": [6.75, 1.04, 7.5], "O4": [11.88, 10.73, 11.56], "O6": [11.76, 1.38, 8.7], "O11": [2.39, 1.52, 10.19], "O14": [1.36, 7.9, 7.34], "O15": [2.68, 2.81, 5.24], "O16": [5.97, 5.73, 0.7], "O18": [4.85, 8.41, 12.13], "O21": [4.78, 10.54, 10.16], "O22": [4.88, 3.25, 6.95], "O25": [7.06, 8.78, 9.9], "O26": [8.3, 8.61, 7.46], "O27": [10.41, 3.7, 7.87], "O29": [2.48, 6.88, 11.91], "O34": [7.46, 9.37, 3.9], "O35": [9.13, 10.51, 5.81], "O36": [11.95, 7.06, 1.19], "O39": [10.75, 8.22, 10.9], "O41": [10.76, 9.63, 7.84], "O42": [11.64, 9.39, 4.35], "O43": [6.02, 11.25, 5.24], "O44": [6.74, 6.57, 7.96], "O45": [2.31, 9.57, 12.23], "O47": [4.89, 9.77, 1.81], "O48": [6.68, 1.02, 10.2], "O50": [0.19, 2.12, 6.09], "O51": [0.9, 10.54, 6.75], "O53": [2.32, 4.27, 10.06], "O54": [1.97, 0.41, 4.46], "O56": [5.44, 9.75, 7.6], "O59": [4.39, 5.65, 8.85], "O62": [11.99, 3.19, 10.94], "O67": [9.13, 10.68, 11.07], "O68": [2.93, 9.98, 8.31], "Te69": [5.48, 11.57, 6.95], "Te71": [3.25, 7.88, 0.73], "Te73": [11.5, 11.03, 3.55], "Te75": [7.37, 1.89, 0.63], "Te79": [1.19, 2.66, 9.41], "Te89": [1.01, 9.48, 8.31], "Te90": [9.86, 8.8, 6.45], "Te95": [10.47, 1.83, 7.41], "Te97": [7.98, 7.44, 9.05], "Te98": [8.27, 11.13, 9.31], "Te99": [6.14, 9.72, 0.4], "Te100": [1.8, 1.16, 6.15], "As102": [4.44, 9.25, 9.03]}}]}